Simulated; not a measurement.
{"material": "amorphous SiO₂/largely crystalline HfO₂ with an oxide layer of 75% Nb and 25% Sn", "family": "dipole layers between amorphous silica and largely crystalline hafnia", "design": {"dopant": "Nb", "codopant": "Sn", "share": 25}, "added_cations_1e14_per_cm2": {"Nb": 5.44, "Sn": 1.81}, "method": "Learned potentials made this structure. NEP89 quenched the two films, and PET-MAD relaxed them, and then, with every mass set to 25 u, melted the middle of the stack at 5000 K, held it at 3200 K for 4.5 ps, cooled it to 1400 K in 9 ps and then to 100 K, and relaxed it. r²SCAN at 500 eV (PAW, Γ point, dipole correction) then relaxed it for up to 12 steps, towards 0.12 eV/Å. Atoms tagged 0 stayed where the potentials put them, and those tagged 2 moved as one body. The undoped stacks' and crystalline oxides' values were calculated beforehand in the DFT code, with the same PAW files. A threshold shift is the vacuum step of a blank, which is the same stack with a layer of HfO₂, less this stack's.", "check_against_measurements": "This method missed its check: for six elements, differences between mean shifts were 0.32 V off, where 0.25 was allowed and predicting no change gives 0.44. That supports a large change's direction, and not its size. The other quantities are unchecked. No measured shift was compared for Nb. No measured shift was compared for Sn.", "limits": "There is no silicon channel, gate metal or fixed charge, and the layer was put at the interface by hand. The potentials have no explicit long-range electrostatics. PET-MAD's energies favour large dipoles more than r²SCAN's do, so it probably exaggerates differences between layers. The slab's free faces can set its gap. The melt's height is fixed by an assumed volume for each oxide, which the added thickness mostly repeats.", "note": "This is one small glass. Its step scatters from glass to glass by 0.6 to 1.2 V, depending on the layer, so only the mean of many is a prediction. A state's shares are as the DFT code divides it among the atoms, and another division would give other shares.", "zero_of_the_shifts": "The blank only adds HfO₂ to HfO₂, which should shift nothing, yet its vacuum step lies 0.26 ± 0.05 V from that of the stack with no layer, for an unknown cause. So the zero of these shifts is unsure by about that much, and those from the blank were mostly more negative than the measured ones. This layer's mean shift is negative from the blank and positive from the stack with no layer, so the calculation doesn't show which way it moves a threshold.", "threshold_shift_of_all_cells_V": {"mean": -0.261, "standard_error": 0.077, "cells": 123, "mean_from_the_stack_with_no_layer": 0.012}, "r2SCAN": {"vacuum_step_hafnia_less_silica_eV": -1.236, "slab_gap_eV": 2.958, "highest_filled_state_shares": {"O": 0.94, "Si": 0.05, "Hf": 0.0, "Nb": 0.0, "Sn": 0.0}, "lowest_empty_state_shares": {"O": 0.32, "Si": 0.01, "Hf": 0.02, "Nb": 0.64, "Sn": 0.02}, "threshold_shift_V": 0.238, "largest_force_left_eV_per_angstrom": 0.106, "dopants": {"Nb": {"effective_coordination_number": 4.79, "oxygen_bond_angstrom": 1.932, "share_of_its_oxygens_on_Si": 0.2, "share_of_its_oxygens_on_Hf": 0.48}, "Sn": {"effective_coordination_number": 4.32, "oxygen_bond_angstrom": 1.978, "share_of_its_oxygens_on_Si": 0.67, "share_of_its_oxygens_on_Hf": 0.0}}, "Si_O_Si_bridges": 42, "oxygens_on_one_Si": 11, "O_O_bonds": 0}, "structure_from_the_learned_potentials": {"cell_angstrom": [10.5, 10.5, 30.0], "elements": "O O Si Si Si Si O Si O O O Si O O O O O O O O Si Si Si Si O O O O O O O Si O O O O O O Si O Si O O O Si Si Si Si O O Si Si Si O O O Si O O O O O O Si Si Si O O O O O O Hf O O O Hf O Hf O O Hf Hf O Hf O O O O Hf O Hf Hf O O O O O O O O O O O O O O O O Hf O O Hf Hf O Hf O O O O Hf Hf Hf O Hf Hf Hf Hf O O O O O O Hf O O O O Hf Hf O O Hf O O O O O Nb O O O O Nb O O O Nb O Nb O O O Sn Sn O O O Nb Nb", "tags": "010000111110011101010010010000100010011011011011111011111011000100110000112111222221222122211122112221212111111212222112121212211211222112112121111111111111111111111111111", "positions_angstrom": [[1.488, 1.186, 7.13], [3.57, 1.342, 10.226], [5.208, 3.607, 6.475], [2.001, 6.512, 8.696], [0.108, 1.765, 7.825], [2.524, 10.424, 6.905], [0.385, 3.215, 11.801], [7.382, 3.861, 11.405], [1.841, 4.099, 14.4], [5.498, 1.908, 12.021], [6.153, 4.484, 12.322], [10.142, 4.735, 8.125], [2.964, 9.984, 8.423], [8.634, 7.054, 9.669], [4.616, 9.462, 10.399], [9.521, 9.398, 10.472], [0.076, 7.246, 5.331], [9.139, 9.111, 13.06], [6.92, 10.474, 6.343], [5.708, 9.35, 12.9], [5.449, 0.636, 6.677], [6.545, 5.991, 6.616], [2.71, 5.435, 13.809], [3.738, 6.014, 6.34], [5.057, 3.62, 8.091], [6.786, 3.834, 9.914], [7.717, 6.801, 5.86], [5.443, 2.107, 5.998], [2.614, 6.814, 5.507], [1.752, 9.341, 5.973], [2.222, 7.091, 10.216], [5.653, 4.68, 9.154], [9.348, 0.839, 7.316], [1.266, 7.563, 7.699], [7.021, 8.588, 10.869], [9.539, 5.99, 7.304], [3.376, 6.123, 7.924], [0.526, 5.957, 15.838], [9.221, 5.825, 10.551], [9.103, 8.836, 6.446], [5.522, 8.612, 11.461], [10.432, 1.822, 9.482], [10.342, 3.314, 7.345], [9.857, 3.36, 14.816], [4.94, 5.437, 11.822], [9.23, 7.217, 6.26], [4.006, 1.742, 11.749], [8.649, 3.757, 15.841], [4.592, 5.17, 10.247], [9.327, 4.576, 9.5], [9.94, 2.139, 11.021], [4.172, 0.146, 9.302], [1.343, 7.229, 11.608], [8.333, 5.172, 11.696], [0.01, 6.404, 11.29], [1.038, 8.798, 11.957], [10.146, 9.649, 11.932], [7.96, 9.428, 8.54], [2.782, 1.836, 12.728], [8.387, 2.54, 11.393], [6.523, 4.466, 6.049], [3.907, 4.44, 5.912], [3.986, 0.092, 6.157], [8.266, 8.608, 9.864], [1.427, 7.761, 6.083], [8.323, 10.082, 7.114], [3.711, 4.856, 12.69], [5.084, 7.073, 11.847], [5.176, 6.732, 6.149], [1.083, 5.178, 8.736], [6.45, 5.825, 8.267], [5.37, 0.556, 8.296], [7.553, 2.086, 20.568], [2.463, 4.637, 17.23], [7.537, 4.418, 22.847], [9.583, 4.151, 17.161], [5.725, 9.91, 19.27], [9.253, 5.837, 20.904], [7.538, 8.199, 24.226], [0.542, 6.952, 22.644], [4.037, 4.424, 22.856], [5.788, 5.535, 23.13], [4.035, 8.202, 24.231], [0.837, 0.754, 14.568], [5.788, 0.291, 23.138], [0.537, 4.423, 22.856], [9.287, 1.653, 24.618], [5.827, 3.136, 20.806], [2.286, 1.658, 24.626], [4.037, 2.954, 24.25], [5.787, 1.655, 24.616], [0.516, 7.258, 20.495], [7.513, 7.328, 20.484], [2.272, 0.576, 21.004], [2.287, 9.35, 24.662], [2.287, 4.103, 24.669], [4.067, 3.512, 19.098], [0.619, 3.488, 19.085], [9.284, 4.098, 24.668], [0.54, 9.677, 22.846], [4.029, 1.705, 22.663], [2.395, 7.376, 17.204], [2.286, 6.908, 24.609], [3.969, 6.042, 18.968], [7.536, 1.7, 22.661], [2.258, 5.853, 20.969], [2.32, 3.114, 20.862], [5.776, 5.85, 20.925], [5.786, 8.383, 20.788], [5.798, 4.632, 19.259], [5.408, 7.586, 16.825], [4.025, 6.953, 22.645], [9.294, 9.92, 19.33], [0.539, 8.2, 24.231], [5.789, 9.346, 24.658], [2.287, 0.296, 23.144], [7.537, 9.673, 22.84], [4.075, 8.746, 19.034], [2.214, 8.386, 20.658], [4.035, 9.678, 22.846], [2.375, 9.941, 19.243], [0.537, 2.953, 24.25], [4.082, 2.05, 20.581], [9.288, 6.903, 24.598], [0.599, 1.989, 20.569], [9.287, 5.534, 23.13], [2.287, 5.54, 23.135], [4.025, 7.339, 20.55], [5.862, 0.598, 20.954], [5.79, 4.1, 24.668], [7.395, 6.126, 18.81], [0.496, 6.008, 18.87], [5.785, 6.906, 24.596], [0.539, 1.705, 22.663], [7.537, 2.951, 24.246], [0.356, 8.878, 15.892], [9.285, 0.586, 20.996], [9.286, 9.344, 24.656], [0.576, 0.653, 19.053], [9.349, 4.548, 19.299], [9.289, 0.29, 23.139], [5.633, 5.164, 17.183], [7.535, 6.947, 22.642], [2.342, 4.562, 19.385], [5.966, 0.019, 17.253], [0.43, 8.626, 18.757], [1.074, 2.248, 16.608], [1.922, 6.592, 12.989], [7.684, 0.887, 18.932], [0.377, 7.42, 16.996], [2.258, 10.274, 17.159], [8.942, 7.172, 17.111], [4.015, 0.722, 19.113], [9.354, 0.084, 17.196], [3.983, 6.417, 16.907], [7.622, 2.579, 16.288], [9.318, 8.378, 20.739], [9.338, 3.116, 20.778], [0.944, 4.088, 16.326], [3.543, 6.013, 15.068], [7.548, 0.759, 16.784], [10.335, 0.789, 11.957], [7.557, 3.589, 19.063], [7.238, 7.582, 15.074], [7.377, 9.104, 13.886], [0.998, 2.391, 13.477], [7.632, 0.133, 15.044], [7.76, 5.069, 15.567], [7.528, 8.856, 19.03], [0.723, 0.304, 16.405], [7.175, 6.539, 16.65]]}, "structure_after_r2SCAN": {"cell_angstrom": [10.5, 10.5, 30.0], "elements": "O O Si Si Si Si O Si O O O Si O O O O O O O O Si Si Si Si O O O O O O O Si O O O O O O Si O Si O O O Si Si Si Si O O Si Si Si O O O Si O O O O O O Si Si Si O O O O O O Hf O O O Hf O Hf O O Hf Hf O Hf O O O O Hf O Hf Hf O O O O O O O O O O O O O O O O Hf O O Hf Hf O Hf O O O O Hf Hf Hf O Hf Hf Hf Hf O O O O O O Hf O O O O Hf Hf O O Hf O O O O O Nb O O O O Nb O O O Nb O Nb O O O Sn Sn O O O Nb Nb", "tags": "010000111110011101010010010000100010011011011011111011111011000100110000112111222221222122211122112221212111111212222112121212211211222112112121111111111111111111111111111", "positions_angstrom": [[1.488, 1.186, 7.13], [3.586, 1.347, 10.232], [5.208, 3.607, 6.475], [2.001, 6.512, 8.696], [0.108, 1.765, 7.825], [2.524, 10.424, 6.905], [0.425, 3.404, 11.7], [7.45, 3.892, 11.384], [2.088, 4.534, 14.442], [5.597, 1.88, 11.937], [6.218, 4.498, 12.3], [10.142, 4.735, 8.125], [2.964, 9.984, 8.423], [8.528, 7.111, 9.761], [4.656, 9.453, 10.344], [9.655, 9.445, 10.364], [0.076, 7.246, 5.331], [9.245, 9.319, 12.961], [6.92, 10.474, 6.343], [5.644, 9.493, 12.889], [5.449, 0.636, 6.677], [6.545, 5.991, 6.616], [2.906, 5.827, 13.791], [3.738, 6.014, 6.34], [5.057, 3.62, 8.091], [6.82, 3.86, 9.902], [7.717, 6.801, 5.86], [5.443, 2.107, 5.998], [2.614, 6.814, 5.507], [1.752, 9.341, 5.973], [2.265, 7.134, 10.177], [5.653, 4.68, 9.154], [9.348, 0.839, 7.316], [1.266, 7.563, 7.699], [7.151, 8.916, 10.985], [9.539, 5.99, 7.304], [3.376, 6.123, 7.924], [0.792, 6.459, 15.728], [9.241, 5.897, 10.57], [9.103, 8.836, 6.446], [5.602, 8.734, 11.448], [10.468, 1.891, 9.46], [10.342, 3.314, 7.345], [10.108, 3.948, 14.694], [5.081, 5.535, 11.792], [9.23, 7.217, 6.26], [4.091, 1.883, 11.689], [8.842, 4.376, 15.619], [4.623, 5.187, 10.261], [9.33, 4.654, 9.507], [10.022, 2.235, 11.004], [4.172, 0.146, 9.302], [1.381, 7.372, 11.538], [8.411, 5.186, 11.726], [0.034, 6.547, 11.253], [1.147, 8.951, 11.848], [10.267, 9.802, 11.814], [7.96, 9.428, 8.54], [2.913, 2.31, 12.631], [8.454, 2.582, 11.387], [6.523, 4.466, 6.049], [3.907, 4.44, 5.912], [3.986, 0.092, 6.157], [8.322, 8.701, 9.897], [1.427, 7.761, 6.083], [8.323, 10.082, 7.114], [3.847, 5.125, 12.711], [5.338, 7.149, 11.742], [5.176, 6.732, 6.149], [1.083, 5.178, 8.736], [6.45, 5.825, 8.267], [5.37, 0.556, 8.296], [7.798, 2.806, 20.296], [2.752, 5.289, 17.063], [7.787, 5.221, 22.591], [9.691, 4.751, 16.993], [5.987, 10.643, 19.02], [9.496, 6.607, 20.661], [7.788, 9.002, 23.97], [0.792, 7.755, 22.389], [4.287, 5.227, 22.601], [6.038, 6.338, 22.874], [4.286, 9.005, 23.976], [0.938, 1.291, 14.396], [6.038, 1.093, 22.883], [0.787, 5.226, 22.6], [9.537, 2.456, 24.363], [6.071, 3.879, 20.592], [2.536, 2.461, 24.37], [4.287, 3.757, 23.994], [6.038, 2.458, 24.361], [0.753, 8.022, 20.248], [7.761, 8.078, 20.25], [2.508, 1.348, 20.726], [2.538, 10.153, 24.407], [2.537, 4.905, 24.414], [4.314, 4.237, 18.895], [0.896, 4.21, 18.663], [9.534, 4.901, 24.412], [0.79, 10.48, 22.591], [4.28, 2.508, 22.407], [2.629, 8.008, 17.013], [2.536, 7.711, 24.354], [4.236, 6.748, 18.772], [7.786, 2.503, 22.405], [2.502, 6.637, 20.73], [2.516, 3.869, 20.598], [6.025, 6.624, 20.698], [6.04, 9.152, 20.545], [6.04, 5.348, 19.072], [5.634, 8.222, 16.658], [4.275, 7.756, 22.39], [9.516, 10.636, 19.069], [0.789, 9.003, 23.975], [6.039, 10.149, 24.402], [2.537, 1.099, 22.888], [7.787, 10.476, 22.584], [4.334, 9.467, 18.782], [2.452, 9.15, 20.393], [4.286, 10.48, 22.591], [2.653, 10.661, 18.972], [0.787, 3.756, 23.995], [4.319, 2.785, 20.329], [9.538, 7.706, 24.342], [0.842, 2.708, 20.266], [9.537, 6.337, 22.874], [2.537, 6.343, 22.879], [4.276, 8.099, 20.307], [6.116, 1.363, 20.698], [6.04, 4.903, 24.413], [7.66, 6.796, 18.621], [0.741, 6.709, 18.654], [6.036, 7.709, 24.341], [0.789, 2.508, 22.408], [7.787, 3.754, 23.991], [0.595, 9.447, 15.676], [9.544, 1.36, 20.716], [9.536, 10.146, 24.4], [0.81, 1.353, 18.736], [9.541, 5.304, 19.059], [9.539, 1.093, 22.884], [5.892, 5.807, 16.986], [7.786, 7.75, 22.387], [2.601, 5.315, 19.172], [6.182, 0.642, 16.978], [0.628, 9.31, 18.495], [1.349, 2.779, 16.411], [1.995, 6.826, 12.923], [7.889, 1.577, 18.663], [0.595, 7.983, 16.777], [2.524, 10.859, 16.908], [9.194, 7.724, 16.909], [4.275, 1.449, 18.86], [9.526, 0.686, 16.917], [4.203, 7.068, 16.71], [7.812, 3.179, 16.0], [9.558, 9.151, 20.516], [9.628, 3.875, 20.474], [1.136, 4.599, 16.406], [3.798, 6.585, 14.894], [7.744, 1.35, 16.442], [10.45, 0.903, 11.848], [7.779, 4.29, 18.843], [7.439, 8.196, 14.928], [7.449, 9.623, 13.623], [1.193, 2.986, 13.448], [7.772, 0.715, 14.693], [7.983, 5.692, 15.315], [7.778, 9.539, 18.762], [0.934, 0.835, 16.212], [7.391, 7.138, 16.445]]}, "run_times": ["melt and quench of 2 cells with the learned potential PET-MAD, 64 runs (171 atoms): 3,361 to 6,929 s each on 4 vCPUs (AMD EPYC, Intel Xeon).", "r²SCAN relaxation, 128 runs (171 atoms): 155 to 892 s each on 16 vCPUs (AMD EPYC, Intel Xeon).", "HSE06 single point, 4 runs (171 atoms): 633 to 824 s each on 16 vCPUs (AMD EPYC, Intel Xeon)."]}